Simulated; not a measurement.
{"formula": "Ca2Bi10O17", "space_group": "P1", "property": "electric field gradients and quadrupole couplings", "method": {"name": "r²SCAN+rVV10", "program": "dft", "known_error": "In our tests on 74 crystals, 83 quadrupole couplings of various elements lay typically 10% from the measured ones, and within 25% four times in five, though small ones can be far off."}, "notes": ["The gradients are for atoms at rest. Vzz is the tensor's principal value of largest size. A coupling is the size of eQVzz/h, for the isotope's tabulated quadrupole moment Q (Stone, IAEA, INDC(NDS)-0833, 2021, and for Bi arXiv:2503.19488). A site's number counts its element's sites in the structure's order. The gradients are calculated with harder PAW data than usual, which can change the gradients at elements other than Bi by about a tenth.", "Spin–orbit coupling is left out, which can move the gradients at and beside Bi. In our tests it moved some heavy elements' by next to nothing, and Bi's in Bi₂Se₃ by over half.", "The remaining notes are on the crystal's structure and ground state.", "Without spin–orbit coupling, a wide gap in r²SCAN+rVV10 of an oxide of Bi is typically within about 10% of the measured edge of absorption.", "With spin–orbit coupling a gap in r²SCAN+rVV10 is usually too narrow, so it needn't be nearer the real one than the gap without."], "caution": "Some of these results are doubtful; see the notes after them.", "values": {"sites": {"Ca1": {"Vzz_1e21_V_per_m2": -3.9, "asymmetry": 0.66, "isotope": "43Ca", "quadrupole_coupling_size_MHz": 3.85, "highest_NQR_line_MHz": 0.787}, "Ca2": {"Vzz_1e21_V_per_m2": -5.0, "asymmetry": 0.45, "isotope": "43Ca", "quadrupole_coupling_size_MHz": 4.93, "highest_NQR_line_MHz": 1.03}, "Bi1": {"Vzz_1e21_V_per_m2": -69.4, "asymmetry": 0.66, "Vzz_axis": "at 36° to its shortest bond (to O)", "isotope": "209Bi", "quadrupole_coupling_size_MHz": 708, "highest_NQR_line_MHz": 114}, "Bi2": {"Vzz_1e21_V_per_m2": -51.0, "asymmetry": 0.51, "Vzz_axis": "at 56° to its shortest bond (to O)", "isotope": "209Bi", "quadrupole_coupling_size_MHz": 520, "highest_NQR_line_MHz": 84.8}, "Bi3": {"Vzz_1e21_V_per_m2": -44.6, "asymmetry": 0.35, "Vzz_axis": "at 39° to its shortest bond (to O)", "isotope": "209Bi", "quadrupole_coupling_size_MHz": 455, "highest_NQR_line_MHz": 75.0}, "Bi4": {"Vzz_1e21_V_per_m2": -81.5, "asymmetry": 0.49, "Vzz_axis": "at 14° to its shortest bond (to O)", "isotope": "209Bi", "quadrupole_coupling_size_MHz": 832, "highest_NQR_line_MHz": 136}, "Bi5": {"Vzz_1e21_V_per_m2": -30.9, "asymmetry": 0.56, "Vzz_axis": "towards a neighbouring O", "isotope": "209Bi", "quadrupole_coupling_size_MHz": 315, "highest_NQR_line_MHz": 51.1}, "Bi6": {"Vzz_1e21_V_per_m2": -56.7, "asymmetry": 0.9, "Vzz_axis": "at 34° to its shortest bond (to O)", "isotope": "209Bi", "quadrupole_coupling_size_MHz": 578, "highest_NQR_line_MHz": 89.8}, "Bi7": {"Vzz_1e21_V_per_m2": -70.3, "asymmetry": 0.39, "Vzz_axis": "at 28° to its shortest bond (to O)", "isotope": "209Bi", "quadrupole_coupling_size_MHz": 718, "highest_NQR_line_MHz": 118}, "Bi8": {"Vzz_1e21_V_per_m2": -54.4, "asymmetry": 0.29, "Vzz_axis": "at 46° to its shortest bond (to O)", "isotope": "209Bi", "quadrupole_coupling_size_MHz": 555, "highest_NQR_line_MHz": 91.8}, "Bi9": {"Vzz_1e21_V_per_m2": -54.2, "asymmetry": 0.19, "Vzz_axis": "at 35° to its shortest bond (to O)", "isotope": "209Bi", "quadrupole_coupling_size_MHz": 553, "highest_NQR_line_MHz": 92.0}, "Bi10": {"Vzz_1e21_V_per_m2": -44.4, "asymmetry": 0.52, "Vzz_axis": "at 39° to its shortest bond (to O)", "isotope": "209Bi", "quadrupole_coupling_size_MHz": 453, "highest_NQR_line_MHz": 73.8}, "O1": {"Vzz_1e21_V_per_m2": -5.92, "asymmetry": 0.56, "isotope": "17O", "quadrupole_coupling_size_MHz": 3.66, "highest_NQR_line_MHz": 1.04}, "O2": {"Vzz_1e21_V_per_m2": -3.74, "asymmetry": 0.59, "isotope": "17O", "quadrupole_coupling_size_MHz": 2.32, "highest_NQR_line_MHz": 0.656}, "O3": {"Vzz_1e21_V_per_m2": 5.59, "asymmetry": 0.62, "isotope": "17O", "quadrupole_coupling_size_MHz": 3.46, "highest_NQR_line_MHz": 0.974}, "O4": {"Vzz_1e21_V_per_m2": -6.02, "asymmetry": 0.94, "isotope": "17O", "quadrupole_coupling_size_MHz": 3.73, "highest_NQR_line_MHz": 0.995}, "O5": {"Vzz_1e21_V_per_m2": 9.34, "asymmetry": 0.57, "isotope": "17O", "quadrupole_coupling_size_MHz": 5.78, "highest_NQR_line_MHz": 1.64}, "O6": {"Vzz_1e21_V_per_m2": 8.14, "asymmetry": 0.49, "isotope": "17O", "quadrupole_coupling_size_MHz": 5.04, "highest_NQR_line_MHz": 1.45}, "O7": {"Vzz_1e21_V_per_m2": 6.57, "asymmetry": 0.87, "isotope": "17O", "quadrupole_coupling_size_MHz": 4.07, "highest_NQR_line_MHz": 1.1}, "O8": {"Vzz_1e21_V_per_m2": -6.7, "asymmetry": 0.67, "isotope": "17O", "quadrupole_coupling_size_MHz": 4.15, "highest_NQR_line_MHz": 1.16}, "O9": {"Vzz_1e21_V_per_m2": 5.87, "asymmetry": 0.75, "isotope": "17O", "quadrupole_coupling_size_MHz": 3.63, "highest_NQR_line_MHz": 1.0}, "O10": {"Vzz_1e21_V_per_m2": 7.31, "asymmetry": 0.53, "isotope": "17O", "quadrupole_coupling_size_MHz": 4.52, "highest_NQR_line_MHz": 1.29}, "O11": {"Vzz_1e21_V_per_m2": 5.63, "asymmetry": 0.97, "isotope": "17O", "quadrupole_coupling_size_MHz": 3.48, "highest_NQR_line_MHz": 0.926}, "O12": {"Vzz_1e21_V_per_m2": 7.85, "asymmetry": 0.6, "isotope": "17O", "quadrupole_coupling_size_MHz": 4.86, "highest_NQR_line_MHz": 1.37}, "O13": {"Vzz_1e21_V_per_m2": 7.07, "asymmetry": 0.72, "isotope": "17O", "quadrupole_coupling_size_MHz": 4.38, "highest_NQR_line_MHz": 1.21}, "O14": {"Vzz_1e21_V_per_m2": 6.87, "asymmetry": 0.69, "isotope": "17O", "quadrupole_coupling_size_MHz": 4.25, "highest_NQR_line_MHz": 1.19}, "O15": {"Vzz_1e21_V_per_m2": 7.46, "asymmetry": 0.49, "isotope": "17O", "quadrupole_coupling_size_MHz": 4.62, "highest_NQR_line_MHz": 1.33}, "O16": {"Vzz_1e21_V_per_m2": 8.37, "asymmetry": 0.39, "isotope": "17O", "quadrupole_coupling_size_MHz": 5.18, "highest_NQR_line_MHz": 1.51}, "O17": {"Vzz_1e21_V_per_m2": -6.31, "asymmetry": 0.47, "isotope": "17O", "quadrupole_coupling_size_MHz": 3.91, "highest_NQR_line_MHz": 1.13}}}, "structure": {"cell": {"a": 7.365, "b": 7.161, "c": 9.818, "alpha": 94.36, "beta": 103.15, "gamma": 104.34}, "sites": [["Ca", "1a", 0, 0, 0], ["Ca", "1a", 0.6227, 0.5106, 0.9799], ["Bi", "1a", 0.2355, 0.1349, 0.6963], ["Bi", "1a", 0.2123, 0.6278, 0.6357], ["Bi", "1a", 0.3117, 0.895, 0.3042], ["Bi", "1a", 0.4164, 0.4034, 0.3036], ["Bi", "1a", 0.5182, 1.0058, 1.0177], ["Bi", "1a", 0.6837, 0.1564, 0.6322], ["Bi", "1a", 0.7681, 0.6712, 0.6896], ["Bi", "1a", 0.8203, 0.8345, 0.3311], ["Bi", "1a", 0.9201, 0.3176, 0.2816], ["Bi", "1a", 1.1359, 0.518, 0.9833], ["O", "1a", 0.0316, 0.8154, 0.6373], ["O", "1a", 0.1451, 0.1606, 0.2268], ["O", "1a", 0.1579, 0.5546, 0.2726], ["O", "1a", 0.2424, 0.8179, 0.0822], ["O", "1a", 0.409, 0.4861, 0.1106], ["O", "1a", 0.2692, 0.1425, 0.9085], ["O", "1a", 0.3324, 0.6226, 0.8504], ["O", "1a", 0.3972, 0.9358, 0.6552], ["O", "1a", 0.5492, 0.3247, 0.7452], ["O", "1a", 0.5547, 0.7815, 0.3839], ["O", "1a", 0.5287, 0.1204, 0.2334], ["O", "1a", 0.7673, 0.5376, 0.3114], ["O", "1a", 0.7396, 0.8422, 0.1142], ["O", "1a", 0.7878, 0.2764, 0.0649], ["O", "1a", 0.8258, 0.0154, 0.7759], ["O", "1a", 0.8816, 0.6788, 0.9007], ["O", "1a", 0.9264, 0.4404, 0.6709]], "relaxed_in": "r²SCAN+rVV10", "starting_structure": "a calculated one from the Alexandria database"}, "ground_state": {"method": "r²SCAN+rVV10", "program": "dft", "energy_above_hull_meV_per_atom": 38, "magnetic_order": "none"}, "notes_on_the_results": {"notes": ["By Löwdin's projections, Bi1's p orbital along the axis of Vzz holds 0.80 electrons, and the two across it 0.55 each on average; Bi4's p orbital along the axis of Vzz holds 0.75 electrons, and the two across it 0.54 each on average; Bi7's p orbital along the axis of Vzz holds 0.75 electrons, and the two across it 0.54 each on average. These counts move charge from anions to cations, so they compare only between sites with like neighbours, and to about 0.03 electron. In our tests such counts followed large changes of a gradient, but not always those of about 10%.", "Where the asymmetry is near 1, Vzz's sign and axis say little.", "The remaining notes are on the crystal's structure and ground state.", "The crystal's relaxation moved far from the starting structure.", "The ground state's band edges weren't searched for again with spin–orbit coupling, so its gap with that may be too wide."]}, "run_times": {"this_property": ["r²SCAN+rVV10 single point with electric field gradients (29 atoms, 80 k-points, 800 eV cutoff): 2.1 min on 16 vCPUs (AMD EPYC).", "r²SCAN+rVV10 single point (29 atoms, 80 k-points): 58 s on 16 vCPUs (AMD EPYC).", "Together these used 49 vCPU-minutes."]}}